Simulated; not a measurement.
{"property": "adsorption energy", "adsorbate": "Ir(EtCp)(cod)", "adsorbate_name": "(1,5-cyclooctadiene)(ethylcyclopentadienyl)iridium", "adsorbate_formula": "C15H21Ir", "surface": "α-cristobalite SiO₂(101) with 4.9 single silanols per nm²", "series": ["Adsorption of Ir(EtCp)(cod) on the metals, nitrides and oxides that meet in selective deposition, changing the surface"], "definition": "The energy of the slab with one adsorbate, less those of the relaxed clean slab and the free adsorbate, so that a negative one means binding. It has no zero-point, thermal or spin–orbit term.", "method": "Plane-wave PAW DFT, with a dipole correction and Gaussian smearing of 0.01 eV, extrapolated to none. r²SCAN+rVV10 relaxed the slabs at a cutoff of 570 eV with the Γ point. rev-vdW-DF2, RPBE-D3, HSE06-D3 and ωB97M-V are self-consistent single points on those structures, at 510 eV (570 for ωB97M-V). D3 is the dftd3 library's, with zero damping for RPBE and Becke–Johnson damping for HSE06. The free adsorbate is in a box, at Γ, relaxed from a conformer that the learned potential OrbMol chose. The DFT code's cutoffs are the middle of a smooth edge, and its single points have its search for lower electronic states. The slab's runs have no spin, and that with the adsorbate was tested for a magnetic state.", "slab": "The slab was cut from the bulk crystal, with two sheets of tetrahedra. Its lowest layers are held at the bulk's places, and their cut bonds are capped with H. Its top was annealed with the learned potential PET-MAD-S 1.6, and r²SCAN+rVV10 then chose among several forms. Its cell has 64 O, 32 Si and 16 H, and one adsorbate on one side, which is 0.61 per nm².", "search": "The learned potential PET-MAD with D3 and another learned potential proposed poses from 240 starts and 48 further moves. DFT took a few steps in 14 trials, and went on to relax 3. The search was for the whole molecule, and didn't look for its reactions, whose products may lie much lower. A further search with PET-MAD, from 80 more starts, let the molecule's ligands slip on its metal, and DFT's trials include its best whole poses. Starts were put in contact, so a barrier may lie between the gas and a structure here.", "known_errors": "Against 14 measured energies of small molecules on hydroxylated silica, r²SCAN+rVV10 failed our check. It missed them by 0.51 eV on average (95% of their mean), mostly binding too strongly, and changes between like cases by 0.30 eV (326%). The other methods' errors in the energies were 83% in rev-vdW-DF2, 78% in RPBE-D3, 101% in HSE06-D3 and 93% in ωB97M-V. All but one of those cases set a powder against the best site of a small patch of glass, which has deep hollows and strained Si. They leave out additions across a Si–O bond, by a rule made after the first results. On quartz, the one crystal, r²SCAN+rVV10's error was 5%. None of those adsorbates had Ir. In 76 adsorptions of molecules on silicon and, less often, its oxide and nitride, mostly weak ones, the mean differences from our values corrected to CCSD(T) were 8% (0.05 eV) for r²SCAN+rVV10, 10% for rev-vdW-DF2, 12% for ωB97M-V, 15% for RPBE-D3 and 17% for HSE06-D3. In 70 random cases, two searches that were at least as thorough as this one differed by over 0.05 eV in five (by up to 1.2 eV, or about 50%), and in a sixth only one of them found a minimum with the molecule whole. So a lower structure is missed in a few per cent or more. In 25 cases, 1.3 to 2 times the area moved the energy by 0.02 eV on average (1%), and 0.19 at most. In 27 cases on nine crystalline faces, a slab half as thick again moved it by 0.01 eV on average (1%) and 0.08 at most, but on rutile TiO₂(110) the thickness moved it by up to 0.3 eV (12%).", "adsorption_energy_eV": {"r²SCAN+rVV10": -1.03, "rev-vdW-DF2": -0.9, "RPBE-D3": -0.95, "HSE06-D3": -1.12, "ωB97M-V": -1.08}, "agreement": "The 5 functionals agree on the sign. They span 0.22 eV, or 21% of r²SCAN+rVV10's value.", "log10_of_the_desorption_rate_per_s": {"about": "Only an estimate, which takes the binding energy for the barrier. Its prefactor of 1e16 per second is assumed, and could be off by two or three powers of ten. Each 0.1 eV of error in the energy is about another, and r²SCAN+rVV10 mostly binds too strongly, so the true rate is probably higher, and may lie outside the range. A reaction may come first.", "150 °C": {"r²SCAN+rVV10": 4, "range_over_the_functionals": [3, 5]}, "300 °C": {"r²SCAN+rVV10": 7, "range_over_the_functionals": [6, 8]}}, "in_r²SCAN+rVV10": {"geometry": {"about": "A bond here is a distance within 0.4 Å of the sum of two covalent radii, or 0.3 Å with H.", "binding": "No atom of it is within bonding distance of the surface, and it has no ordinary hydrogen bond.", "pair_that_comes_nearest_to_a_bond_ang": {"adsorbate Ir to surface H": 2.48}, "height_of_its_lowest_C_over_the_outermost_O_ang": 1.17, "its_most_changed_bonds_free_and_adsorbed_ang": {"Ir–C": [[2.231, 2.274], [2.237, 2.273], [2.101, 2.129], [2.281, 2.257]]}, "largest_move_in_the_slab_but_for_H_ang": {"O": 0.43}, "shortest_distance_to_its_periodic_images_ang": 5.03}, "parts_of_the_energy_eV": {"straining_the_slab": 0.17, "straining_the_adsorbate": 0.05, "between_its_periodic_images_without_the_slab": -0.01, "joining_the_two_in_those_shapes": -1.24}, "rVV10's_term_within_the_whole_eV": -0.54, "bader_charges_e": {"net_on_the_adsorbate's_atoms": 0.08}, "dipole_of_the_free_adsorbate_debye": 1.11, "shift_of_the_vacuum_level_on_adsorption_eV": -0.55, "structure": {"about": "In Å, from the slab's nearest atom, with z along the outward normal.", "cell_ang": [[12.857, 0.0, 0.0], [-2.052, 12.692, 0.0], [0.0, 0.0, 32.0]], "adsorbate": ["Ir 3.67 -0.98 2.06", "C 2.39 0.20 0.59", "C 2.53 0.99 1.79", "C 3.13 2.36 1.84", "C 3.45 2.84 3.25", "C 1.95 0.24 2.86", "C 1.48 -1.00 2.33", "C 1.71 -1.01 0.91", "H 2.74 0.50 -0.39", "H 4.02 2.39 1.22", "H 2.42 3.05 1.37", "H 2.54 2.93 3.86", "H 3.92 3.82 3.23", "H 4.12 2.14 3.76", "H 1.88 0.56 3.88", "H 0.96 -1.77 2.89", "H 1.42 -1.79 0.22", "C 5.75 -3.29 1.84", "C 6.25 -2.20 0.87", "C 5.58 -0.86 1.13", "C 5.61 -0.23 2.42", "C 6.35 -0.86 3.60", "C 5.39 -1.68 4.47", "C 4.23 -2.22 3.66", "C 4.38 -2.95 2.43", "H 5.69 -4.24 1.30", "H 6.46 -3.44 2.65", "H 7.34 -2.09 0.92", "H 6.02 -2.50 -0.15", "H 5.56 -0.20 0.27", "H 5.59 0.86 2.42", "H 6.81 -0.08 4.20", "H 7.16 -1.48 3.23", "H 4.97 -1.03 5.24", "H 5.91 -2.49 4.99", "H 3.36 -2.49 4.26", "H 3.61 -3.70 2.23"], "nearest_atoms_of_the_slab": ["H 0.00 0.00 0.00", "H 3.55 -2.60 0.18", "O -0.28 -3.20 -0.91", "O 5.24 3.13 -0.88", "O 3.44 -3.09 -0.66", "O 4.76 -1.17 -1.97", "O 2.18 -1.37 -2.34", "O 1.00 2.03 -1.91", "H -0.56 -3.74 -0.17", "O 7.06 -5.96 -0.50", "H 6.28 -6.50 -0.33", "O 3.51 2.16 -2.64", "H 6.14 3.33 -0.60", "O 5.86 -4.50 -2.38", "Si 3.53 -2.22 -2.03", "O -0.68 0.44 -0.53", "O 5.91 1.17 -2.55", "O 7.28 -1.01 -2.66", "Si 5.81 -0.40 -2.92", "H 3.43 -5.39 -0.78", "O 9.06 0.03 -0.95", "Si -0.27 1.04 -1.98", "Si 2.05 2.80 -2.88", "O 8.46 -4.32 -1.93", "Si 7.20 -5.32 -1.98", "Si 5.06 2.54 -2.38", "H 9.97 0.01 -0.62", "Si 0.99 -1.36 -3.44"]}}, "orbital_levels_from_the_vacuum_eV": {"about": "A thin slab's edges differ from a thick crystal's, and may be those of either face. An empty level within 1.2 eV of the vacuum is left out.", "r²SCAN+rVV10": {"clean_slab_over_the_whole_zone": {"highest_filled": -8.31, "lowest_empty": -1.59}, "free_adsorbate": {"highest_filled": -4.76}, "with_the_adsorbate_on_the_mesh": {"highest_filled": -5.02, "shares_of_those_on_the_adsorbate": [0.93]}}, "HSE06": {"clean_slab_over_the_whole_zone": {"highest_filled": -9.17, "lowest_empty": -1.4}, "free_adsorbate": {"highest_filled": -5.18}, "with_the_adsorbate_on_the_mesh": {"highest_filled": -5.43, "shares_of_those_on_the_adsorbate": [0.93]}}}, "runs_below": "They are those on the slab with its adsorbate, and any that ran out of memory. The references' had like inputs, and are left out with their warnings. The first steps were stopped after six on purpose, which the DFT code can call a failure.", "run_times": ["relaxations with a learned potential, and not DFT (149 atoms): 74 s on one shared H100.", "search for poses with the learned potential PET-MAD-S 1.6.0 and D3, 2 runs (149 atoms): 2,206 to 2,670 s each on 16 vCPUs (AMD EPYC, Intel Xeon).", "r²SCAN+rVV10 first steps from several poses in the DFT code, 4 runs (149 atoms): 274 to 516 s each on 8 vCPUs (AMD EPYC).", "r²SCAN+rVV10 relaxation, 4 runs (149 atoms): 268 to 482 s each on 8 vCPUs (AMD EPYC).", "run in the DFT code that needed more memory, 2 runs: 135 to 138 s each on 8 vCPUs (AMD EPYC).", "r²SCAN+rVV10 single point, 2 runs (149 atoms): 166 to 226 s each on 16 vCPUs (Intel Xeon).", "rev-vdW-DF2 and RPBE single points (149 atoms): 84 s on 8 vCPUs (AMD EPYC).", "HSE06 single point (149 atoms): 15 s on one H200.", "ωB97M-V single point (149 atoms): 23 s on one H200."]}